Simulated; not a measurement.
{"formula": "C2H3N5O2", "space_group": "P2_1/c", "property": "spin–orbit splittings at the band edges", "method": {"name": "r²SCAN with spin–orbit coupling", "program": "dft", "known_error": "In our tests on 11 semiconductors with no atom heavier than tellurium, r²SCAN's split-off energies were typically 5% under the measured ones (in Carrier and Wei, arXiv:cond-mat/0403409), while its gaps are usually too narrow, and its spin splittings have had only one test against measurement (Sakano et al., arXiv:1205.3005)."}, "notes": ["The bands, and so the gap, were made self-consistent with spin–orbit coupling, with no atom moved.", "The crystal has an inversion, which with time reversal keeps every level twofold, so no band's spins are split.", "Coordinates of k are in the reciprocal axes of the conventional cell.", "The remaining notes are on the crystal's structure and ground state.", "In a crystal of molecules, the gap in r²SCAN+rVV10 was typically 35 to 45% narrower than by G₀W₀ in our tests."], "structure": {"cell": {"a": 6.128, "b": 4.894, "c": 15.947, "beta": 95.38}, "sites": [["C", "4e", 0.2097, 0.206, 0.4621], ["C", "4e", 0.2557, -0.0297, 0.2614], ["H", "4e", 0.0352, 0.2546, 0.9626], ["H", "4e", 0.2999, 0.1018, 0.9653], ["H", "4e", 0.2693, 0.0734, 0.5137], ["O", "4e", 0.1122, 0.1669, 0.1394], ["O", "4e", 0.3083, 0.7007, 0.6322], ["N", "4e", 0.1741, 0.1571, 0.3095], ["N", "4e", 0.2231, -0.0202, 0.1711], ["N", "4e", 0.2467, 0.0672, 0.3844], ["N", "4e", 0.365, 0.6607, 0.8831], ["N", "4e", 0.3716, 0.7244, 0.8038]], "relaxed_in": "r²SCAN+rVV10", "starting_structure": "a measured one from the Crystallography Open Database"}, "values": {"r²SCAN_gap_without_the_coupling_eV": 3.63, "r²SCAN_gap_with_the_coupling_eV": 3.63, "valence_top_at": "near k = (0.17, 0, 0)", "conduction_bottom_at": "near k = (0, 0.42, 0)", "valence_spin_splitting_meV": 0, "valence_spin_splitting_coefficient_α_eV_Å": 0, "conduction_spin_splitting_meV": 0, "conduction_spin_splitting_coefficient_α_eV_Å": 0}, "ground_state": {"method": "r²SCAN+rVV10", "program": "dft", "energy_above_hull_meV_per_atom": 583, "magnetic_order": "none"}, "notes_on_the_results": {"notes": ["Without the coupling, neither edge is a threefold level that lies clear of the other bands, so no split-off energy is given.", "The remaining notes are on the crystal's structure and ground state.", "Its volume ends 7% smaller than in the measured structure from which it began. The calculation leaves out thermal and zero-point expansion.", "Another structure of this formula, a measured one (COD 4037665) in space group Iba2, made of separate C₂H₃O₂N₅ molecules whose atoms are bonded differently, lies 28 meV per atom below the crystal."]}, "run_times": {"this_property": ["r²SCAN single point, 2 runs (48 atoms): 6 s (24 k-points) and 19 s (80 k-points) on 16 vCPUs (Intel Xeon).", "r²SCAN single point with band energies, 3 runs (48 atoms, 24 k-points): from 10 s (bands at 15 k-points) to 17 s (bands at 41 k-points) on 16 vCPUs (Intel Xeon), summing to 41 s.", "r²SCAN+SOC single point with band energies (48 atoms, 24 k-points, with a search for the band edges over many further k-points): 28 s on 16 vCPUs (Intel Xeon).", "Together these used 25 vCPU-minutes."]}}